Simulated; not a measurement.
{"series": "Ru(CH3NC(CH3)NCH2)(Me-amd)* → Ru(Me-amd)* + CH3NC(CH3)NCH2* (Me-amd is N,N'-dimethylacetamidinate, C4H9N2), on the clean faces of conductors", "what_changes": "the face", "about": "These values are gathered from the members' own records, and the series may have further members that aren't given here. A pair of members is compared in the methods that have both. The methods disagree on it if two put it in opposite orders, each by more than any stated margin, and it's otherwise too close to tell if one is within that margin. Signs are counted likewise. A percentage is null where the mean size is within the margin. Agreement between methods doesn't show that they're right.", "quantities": [{"quantity": "the reaction's energy, in eV", "methods_and_checks": ["Plane-wave PAW DFT. rev-vdW-DF2 made the structures and vibrations, from starts that learned potentials proposed, and r²SCAN+rVV10, optB88-vdW and RPBE are single points on those structures. optB88-vdW is close kin to rev-vdW-DF2, so their agreement shows little, and RPBE has no dispersion, so it binds large fragments too weakly. A star marks what is adsorbed. Each fragment is alone in its cell on a clean face, where a film that grows is crowded and rough. Energies are electronic, with no zero-point energy unless they say so. Against 9 binding energies of H, O and small molecules on Ru, Rh and Ir, derived from measurements, the mean absolute error was 0.33 eV (29% of the mean size) in rev-vdW-DF2, 0.49 (43%) in r²SCAN+rVV10, 0.33 (29%) in optB88-vdW and 0.29 (25%) in RPBE. In rev-vdW-DF2, all of them were too strong. RPBE's error is mostly that of NH₃ and two alkanes, which it binds too weakly or not at all. In rev-vdW-DF2, 7 differences between them of over 0.2 eV (0.61 on average) were 25% off, and 100% had the right sign. So rev-vdW-DF2 missed our pass mark (0.2 eV and 25%, with differences under 50% off and 85% right in sign). Trends between faces are barely tested. No measured case had a halogen, a precursor or a large ligand, or was on Mo or a compound. In all 26 whole reactions that were checked against tabulated enthalpies (of metal halides, carbonyls and RuO₄), all four methods put the way from the gaseous precursor to the film too far uphill, by a mean 1.6 to 1.9 eV a molecule (47% to 57% of the mean size). Their spread doesn't show this error, and how it's shared among the steps is unknown."], "members": [{"member": "CsCl-type RuSi(110)", "rev-vdW-DF2": 0.47, "r²SCAN+rVV10": 0.55, "optB88-vdW": 0.32, "RPBE": -0.13}, {"member": "Ru(0001)", "rev-vdW-DF2": 0.16, "r²SCAN+rVV10": 0.08, "optB88-vdW": 0.04, "RPBE": -0.53}, {"member": "Ru(10-11)", "rev-vdW-DF2": 0.07, "r²SCAN+rVV10": 0.06, "optB88-vdW": 0.03, "RPBE": -0.27}, {"member": "Ru(10-15)", "rev-vdW-DF2": -0.38, "r²SCAN+rVV10": -0.38, "optB88-vdW": -0.38, "RPBE": -0.66}, {"member": "RuAl(100)", "rev-vdW-DF2": 0.49, "r²SCAN+rVV10": 0.64, "optB88-vdW": 0.36, "RPBE": -0.01}, {"member": "RuAl(110)", "rev-vdW-DF2": 0.42, "r²SCAN+rVV10": 0.35, "optB88-vdW": 0.35, "RPBE": -0.4}], "agreement": {"margin": 0.05, "all methods but RPBE": {"on_each_member's_sign": {"agree": 4, "disagree": 0, "too_close_to_tell": 2}, "on_each_pair's_order": {"agree": 11, "disagree": 0, "too_close_to_tell": 4}}, "all methods": {"on_each_member's_sign": {"agree": 1, "disagree": 4, "too_close_to_tell": 1}, "on_each_pair's_order": {"agree": 10, "disagree": 2, "too_close_to_tell": 3}}, "r²SCAN+rVV10 against rev-vdW-DF2": {"on_each_member's_sign": {"agree": 6, "disagree": 0}, "on_each_pair's_order": {"agree": 12, "disagree": 0, "too_close_to_tell": 3}, "mean_difference": 0.0117, "mean_absolute_difference_as_percent_of_the_mean_size": 19.6, "mean_absolute_difference_in_changes_between_members_as_percent_of_their_mean_size": 27.7}, "optB88-vdW against rev-vdW-DF2": {"on_each_member's_sign": {"agree": 4, "disagree": 0, "too_close_to_tell": 2}, "on_each_pair's_order": {"agree": 11, "disagree": 0, "too_close_to_tell": 4}, "mean_difference": -0.085, "mean_absolute_difference_as_percent_of_the_mean_size": 25.6, "mean_absolute_difference_in_changes_between_members_as_percent_of_their_mean_size": 18.4}, "RPBE against rev-vdW-DF2": {"on_each_member's_sign": {"agree": 1, "disagree": 4, "too_close_to_tell": 1}, "on_each_pair's_order": {"agree": 11, "disagree": 2, "too_close_to_tell": 2}, "mean_difference": -0.538, "mean_absolute_difference_as_percent_of_the_mean_size": 162.3, "mean_absolute_difference_in_changes_between_members_as_percent_of_their_mean_size": 66.3}}}, {"quantity": "the barrier, as the rise from the reactants to the highest of them, the top and the products, in eV", "methods_and_checks": ["Plane-wave PAW DFT. rev-vdW-DF2 made the structures and vibrations, from starts that learned potentials proposed, and r²SCAN+rVV10, optB88-vdW and RPBE are single points on those structures. optB88-vdW is close kin to rev-vdW-DF2, so their agreement shows little, and RPBE has no dispersion, so it binds large fragments too weakly. A star marks what is adsorbed. Each fragment is alone in its cell on a clean face, where a film that grows is crowded and rough. Energies are electronic, with no zero-point energy unless they say so. Against 15 barriers of small molecules on Ru, Rh, Ir and NiAl, derived from measurements (three are those of functionals that match molecular beams, one of them RPBE), the mean absolute error was 0.41 eV (46% of the mean size) in rev-vdW-DF2, 0.50 (55%) in r²SCAN+rVV10, 0.35 (39%) in optB88-vdW and 0.16 (18%) in RPBE. On average rev-vdW-DF2 put the 7 from the gas 0.56 eV (77%) too low, the 5 splittings on the surface 0.29 eV (31%) too low and the 3 recombinations 0.28 eV (22%) too high. In rev-vdW-DF2, 29 differences between them of over 0.2 eV (0.87 on average) were 58% off, and 86% had the right sign. So rev-vdW-DF2 missed our pass mark (0.2 eV and 25%, with differences under 50% off and 85% right in sign). RPBE met it. Trends between faces are barely tested. No measured case had a halogen, a precursor or a large ligand, or was on Mo or a silicide. In all 26 whole reactions that were checked against tabulated enthalpies (of metal halides, carbonyls and RuO₄), all four methods put the way from the gaseous precursor to the film too far uphill, by a mean 1.6 to 1.9 eV a molecule (47% to 57% of the mean size). Their spread doesn't show this error, and how it's shared among the steps is unknown."], "members": [{"member": "CsCl-type RuSi(110)", "note": "On the lowest proposed path DFT found no saddle, and its products relaxed straight back to the reactants. The path may rise further, so the barrier is a lower bound for it.", "r²SCAN+rVV10": 1.03, "optB88-vdW": 0.83, "RPBE": 0.88}, {"member": "Ru(0001)", "rev-vdW-DF2": 0.96, "r²SCAN+rVV10": 1.02, "optB88-vdW": 0.79, "RPBE": 0.11}, {"member": "Ru(10-11)", "rev-vdW-DF2": 1.18, "r²SCAN+rVV10": 1.28, "optB88-vdW": 1.09, "RPBE": 0.91}, {"member": "Ru(10-15)", "rev-vdW-DF2": 0.16, "r²SCAN+rVV10": 0.23, "optB88-vdW": 0.19, "RPBE": 0.42}, {"member": "RuAl(100)", "rev-vdW-DF2": 1.2, "r²SCAN+rVV10": 1.37, "optB88-vdW": 1.11, "RPBE": 0.51}, {"member": "RuAl(110)", "rev-vdW-DF2": 1.72, "r²SCAN+rVV10": 1.77, "optB88-vdW": 1.66, "RPBE": 1.61}]}]}